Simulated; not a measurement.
{"material": "amorphous SiO₂/largely crystalline HfO₂ with an oxide layer of 75% Ta and 25% In", "family": "dipole layers between amorphous silica and largely crystalline hafnia", "design": {"dopant": "In", "codopant": "Ta", "share": 75}, "added_cations_1e14_per_cm2": {"In": 1.81, "Ta": 5.44}, "method": "Learned potentials made this structure. NEP89 quenched the two films, and PET-MAD relaxed them, and then, with every mass set to 25 u, melted the middle of the stack at 5000 K, held it at 3200 K for 4.5 ps, cooled it to 1400 K in 9 ps and then to 100 K, and relaxed it. r²SCAN at 500 eV (PAW, Γ point, dipole correction) then relaxed it for up to 12 steps, towards 0.12 eV/Å. Atoms tagged 0 stayed where the potentials put them, and those tagged 2 moved as one body. The undoped stacks' and crystalline oxides' values were calculated beforehand in the DFT code, with the same PAW files. A threshold shift is the vacuum step of a blank, which is the same stack with a layer of HfO₂, less this stack's.", "check_against_measurements": "This method missed its check: for six elements, differences between mean shifts were 0.32 V off, where 0.25 was allowed and predicting no change gives 0.44. That supports a large change's direction, and not its size. The other quantities are unchecked. No measured shift was compared for In.", "limits": "There is no silicon channel, gate metal or fixed charge, and the layer was put at the interface by hand. The potentials have no explicit long-range electrostatics. PET-MAD's energies favour large dipoles more than r²SCAN's do, so it probably exaggerates differences between layers. The slab's free faces can set its gap. The melt's height is fixed by an assumed volume for each oxide, which the added thickness mostly repeats.", "note": "This is one small glass. Its step scatters from glass to glass by 0.6 to 1.2 V, depending on the layer, so only the mean of many is a prediction. A state's shares are as the DFT code divides it among the atoms, and another division would give other shares.", "zero_of_the_shifts": "The blank only adds HfO₂ to HfO₂, which should shift nothing, yet its vacuum step lies 0.26 ± 0.05 V from that of the stack with no layer, for an unknown cause. So the zero of these shifts is unsure by about that much, and those from the blank were mostly more negative than the measured ones. This layer's mean shift is negative from the blank and positive from the stack with no layer, so the calculation doesn't show which way it moves a threshold.", "threshold_shift_of_all_cells_V": {"mean": -0.148, "standard_error": 0.063, "cells": 125, "mean_from_the_stack_with_no_layer": 0.108}, "r2SCAN": {"vacuum_step_hafnia_less_silica_eV": -0.348, "slab_gap_eV": 3.115, "highest_filled_state_shares": {"Si": 0.0, "O": 0.94, "Hf": 0.06, "Ta": 0.0, "In": 0.0}, "lowest_empty_state_shares": {"Si": 0.0, "O": 0.36, "Hf": 0.05, "Ta": 0.56, "In": 0.02}, "threshold_shift_V": -0.813, "largest_force_left_eV_per_angstrom": 0.314, "dopants": {"In": {"effective_coordination_number": 6.3, "oxygen_bond_angstrom": 2.208, "share_of_its_oxygens_on_Si": 0.0, "share_of_its_oxygens_on_Hf": 0.93}, "Ta": {"effective_coordination_number": 4.94, "oxygen_bond_angstrom": 1.935, "share_of_its_oxygens_on_Si": 0.3, "share_of_its_oxygens_on_Hf": 0.63}}, "Si_O_Si_bridges": 42, "oxygens_on_one_Si": 12, "O_O_bonds": 0}, "structure_from_the_learned_potentials": {"cell_angstrom": [10.5, 10.5, 30.0], "elements": "Si Si O O Si O Si O Si Si O O O O O O Si O O Si O O Si O O O O O Si O O O O Si O O Si Si O O Si O Si Si O O Si Si O O O O O O Si O O O O O O O Si O O Si O Si Si O O Si O O O O O O Hf O Hf O O O Hf O O O O O O O Hf O O Hf O O O Hf O Hf Hf Hf Hf O Hf O Hf Hf O Hf O O O O O Hf O O Hf Hf O O Hf Hf O O O O O O O O O Hf Hf O O O Hf O Hf Hf O Ta O Ta O Ta O O O O O Ta Ta O O In O In O Ta O O O O O O", "tags": "01010000111000011101111001001111111001100001110001010110001110011110111022211112211121111122122211112122122121122121211221212111121112221121111211111111111111111111111111", "positions_angstrom": [[4.026, 0.804, 6.24], [8.919, 4.178, 10.843], [7.85, 9.579, 5.394], [7.471, 6.996, 9.866], [6.425, 9.243, 6.152], [7.815, 1.216, 8.608], [9.622, 6.257, 6.069], [5.628, 2.714, 8.888], [4.449, 7.125, 11.015], [2.45, 2.832, 10.745], [0.79, 6.213, 12.066], [0.784, 2.546, 5.549], [5.471, 4.987, 5.6], [0.204, 5.222, 5.369], [9.85, 6.064, 7.688], [4.904, 7.434, 9.449], [6.949, 2.162, 9.623], [2.277, 9.984, 9.794], [6.724, 6.075, 7.661], [6.176, 6.479, 9.083], [9.965, 4.717, 9.743], [3.861, 3.458, 10.38], [1.81, 5.676, 10.925], [9.876, 7.841, 5.722], [8.093, 5.905, 5.56], [3.623, 8.382, 11.514], [2.8, 4.302, 5.488], [1.184, 4.244, 7.562], [6.013, 4.229, 15.588], [6.499, 1.536, 11.058], [1.51, 6.206, 9.405], [1.992, 1.934, 9.484], [4.711, 3.296, 15.464], [4.742, 3.979, 9.168], [5.673, 5.115, 9.792], [3.598, 0.368, 7.774], [8.024, 10.09, 8.518], [1.013, 5.976, 13.678], [5.809, 6.862, 11.895], [4.524, 2.376, 6.084], [1.084, 0.961, 5.852], [5.212, 10.276, 5.768], [9.383, 9.387, 5.964], [7.382, 6.708, 11.463], [9.438, 3.262, 12.052], [2.511, 2.252, 12.255], [1.238, 4.073, 5.95], [2.177, 0.593, 8.562], [4.113, 4.438, 7.741], [2.859, 1.524, 14.882], [6.049, 7.687, 5.753], [3.37, 5.939, 11.217], [2.629, 0.649, 5.372], [8.244, 9.647, 10.071], [5.722, 0.62, 12.149], [6.734, 9.429, 7.754], [9.28, 9.691, 7.569], [1.032, 0.646, 7.44], [7.877, 3.41, 9.907], [1.503, 4.098, 10.917], [1.852, 9.894, 12.47], [10.432, 10.447, 5.271], [4.257, 4.004, 6.184], [5.976, 8.689, 15.18], [7.106, 4.136, 14.383], [2.964, 9.822, 11.286], [8.099, 5.303, 11.728], [0.467, 5.274, 8.582], [8.33, 9.403, 11.673], [8.301, 7.849, 12.097], [6.945, 9.967, 12.416], [6.55, 6.152, 6.067], [5.488, 9.882, 23.917], [7.954, 8.463, 22.574], [2.939, 10.006, 24.03], [10.276, 5.197, 14.498], [0.383, 2.443, 14.175], [9.07, 1.497, 17.987], [2.511, 3.249, 18.488], [10.462, 10.033, 24.073], [9.79, 1.459, 23.72], [4.384, 7.526, 17.824], [0.227, 8.363, 22.052], [3.724, 4.863, 18.421], [9.557, 4.796, 23.588], [9.28, 3.134, 19.967], [4.201, 3.103, 20.24], [3.487, 10.127, 16.661], [8.469, 9.96, 16.327], [0.246, 4.798, 21.96], [3.05, 6.663, 23.958], [7.978, 4.611, 22.404], [5.071, 1.329, 19.954], [0.554, 3.122, 23.867], [8.423, 6.489, 24.048], [6.71, 10.067, 22.347], [9.668, 9.949, 12.385], [7.765, 6.961, 16.546], [5.437, 4.914, 22.015], [2.6, 6.627, 18.701], [5.518, 1.407, 22.112], [5.354, 8.275, 19.775], [4.193, 8.345, 23.469], [1.883, 3.118, 22.341], [7.864, 10.293, 18.494], [2.706, 8.372, 22.054], [1.595, 10.069, 22.424], [6.808, 4.18, 19.538], [4.245, 1.159, 23.721], [10.452, 1.399, 19.822], [3.914, 6.777, 20.187], [9.615, 8.138, 23.625], [0.363, 6.549, 23.929], [1.703, 8.394, 18.354], [2.784, 4.91, 22.114], [0.188, 1.384, 21.992], [5.771, 1.849, 24.729], [5.074, 5.001, 20.055], [6.435, 6.684, 20.432], [8.641, 3.069, 24.429], [6.919, 6.437, 22.531], [10.2, 5.094, 19.962], [8.029, 0.979, 22.999], [0.134, 6.723, 16.573], [4.313, 5.046, 23.623], [8.895, 3.371, 13.968], [1.277, 10.223, 20.304], [4.056, 10.079, 19.624], [9.217, 4.757, 18.034], [3.469, 3.123, 23.792], [3.898, 1.79, 18.074], [9.128, 10.376, 20.064], [4.289, 0.284, 11.461], [5.542, 6.875, 23.905], [2.723, 1.254, 22.2], [1.676, 6.573, 22.36], [7.097, 10.459, 14.76], [6.523, 10.062, 20.284], [6.001, 4.402, 24.409], [6.747, 1.63, 18.908], [4.414, 1.329, 16.12], [5.328, 8.52, 21.836], [2.509, 10.211, 18.316], [6.83, 2.916, 23.49], [1.312, 6.566, 20.306], [7.902, 3.249, 18.395], [2.216, 4.881, 13.89], [0.475, 9.237, 13.675], [5.569, 0.989, 13.716], [5.879, 7.524, 16.577], [6.572, 8.684, 18.101], [8.449, 1.439, 14.422], [5.543, 5.794, 15.869], [9.423, 8.784, 18.139], [1.142, 5.042, 18.372], [2.112, 2.91, 13.999], [0.086, 4.76, 16.593], [9.432, 3.316, 16.046], [1.466, 2.999, 20.203], [9.958, 1.213, 16.052], [1.292, 7.53, 14.108], [10.419, 8.426, 19.918], [1.203, 1.333, 18.122], [9.248, 8.022, 16.377], [6.831, 3.704, 16.92], [0.656, 10.266, 15.167], [9.357, 8.401, 14.52], [9.225, 6.691, 20.277], [6.265, 0.726, 16.331], [1.631, 3.647, 16.449]]}, "structure_after_r2SCAN": {"cell_angstrom": [10.5, 10.5, 30.0], "elements": "Si Si O O Si O Si O Si Si O O O O O O Si O O Si O O Si O O O O O Si O O O O Si O O Si Si O O Si O Si Si O O Si Si O O O O O O Si O O O O O O O Si O O Si O Si Si O O Si O O O O O O Hf O Hf O O O Hf O O O O O O O Hf O O Hf O O O Hf O Hf Hf Hf Hf O Hf O Hf Hf O Hf O O O O O Hf O O Hf Hf O O Hf Hf O O O O O O O O O Hf Hf O O O Hf O Hf Hf O Ta O Ta O Ta O O O O O Ta Ta O O In O In O Ta O O O O O O", "tags": "01010000111000011101111001001111111001100001110001010110001110011110111022211112211121111122122211112122122121122121211221212111121112221121111211111111111111111111111111", "positions_angstrom": [[4.026, 0.804, 6.24], [8.945, 4.175, 10.786], [7.85, 9.579, 5.394], [7.576, 6.901, 9.871], [6.425, 9.243, 6.152], [7.815, 1.216, 8.608], [9.622, 6.257, 6.069], [5.628, 2.714, 8.888], [4.546, 7.201, 11.026], [2.466, 2.881, 10.787], [0.819, 6.413, 11.856], [0.784, 2.546, 5.549], [5.471, 4.987, 5.6], [0.204, 5.222, 5.369], [9.85, 6.064, 7.688], [5.04, 7.512, 9.478], [6.975, 2.208, 9.599], [2.356, 9.955, 9.761], [6.724, 6.075, 7.661], [6.241, 6.475, 9.102], [9.998, 4.731, 9.732], [3.873, 3.482, 10.367], [1.881, 5.763, 10.817], [9.876, 7.841, 5.722], [8.093, 5.905, 5.56], [3.75, 8.47, 11.561], [2.8, 4.302, 5.488], [1.184, 4.244, 7.562], [5.945, 4.478, 15.207], [6.579, 1.652, 11.076], [1.556, 6.238, 9.293], [2.006, 1.904, 9.56], [4.616, 3.546, 15.023], [4.752, 3.989, 9.161], [5.675, 5.129, 9.786], [3.598, 0.368, 7.774], [8.024, 10.09, 8.518], [1.006, 6.216, 13.467], [5.902, 6.87, 11.896], [4.524, 2.376, 6.084], [1.084, 0.961, 5.852], [5.212, 10.276, 5.768], [9.383, 9.387, 5.964], [7.481, 6.712, 11.478], [9.479, 3.195, 11.923], [2.601, 2.454, 12.343], [1.238, 4.073, 5.95], [2.177, 0.593, 8.562], [4.113, 4.438, 7.741], [2.794, 1.741, 14.976], [6.049, 7.687, 5.753], [3.431, 6.04, 11.125], [2.629, 0.649, 5.372], [8.166, 9.59, 10.03], [5.797, 0.722, 12.143], [6.734, 9.429, 7.754], [9.28, 9.691, 7.569], [1.032, 0.646, 7.44], [7.872, 3.499, 9.814], [1.552, 4.188, 10.866], [1.944, 10.083, 12.386], [10.432, 10.447, 5.271], [4.257, 4.004, 6.184], [6.049, 8.982, 14.87], [7.075, 4.31, 14.048], [3.071, 9.889, 11.245], [8.238, 5.317, 11.765], [0.467, 5.274, 8.582], [8.362, 9.453, 11.618], [8.363, 7.905, 12.074], [7.037, 10.086, 12.399], [6.55, 6.152, 6.067], [5.572, 10.279, 23.505], [8.038, 8.86, 22.163], [3.022, 10.402, 23.619], [10.249, 5.472, 14.271], [0.489, 2.798, 14.127], [9.083, 1.874, 17.676], [2.659, 3.594, 18.13], [10.545, 10.43, 23.662], [9.874, 1.856, 23.309], [4.396, 7.795, 17.451], [0.344, 8.786, 21.685], [3.748, 5.255, 18.02], [9.641, 5.193, 23.176], [9.346, 3.533, 19.57], [4.255, 3.493, 19.79], [3.786, 10.312, 16.365], [8.742, 10.267, 16.246], [0.369, 5.128, 21.558], [3.133, 7.06, 23.546], [8.062, 5.008, 21.992], [5.1, 1.698, 19.571], [0.637, 3.519, 23.455], [8.507, 6.885, 23.636], [6.793, 10.464, 21.936], [9.738, 10.118, 12.107], [7.796, 7.228, 16.183], [5.528, 5.284, 21.597], [2.59, 6.99, 18.306], [5.602, 1.804, 21.7], [5.342, 8.652, 19.375], [4.277, 8.742, 23.057], [1.967, 3.515, 21.93], [7.82, 10.689, 18.147], [2.79, 8.769, 21.643], [1.678, 10.466, 22.012], [6.862, 4.629, 19.053], [4.329, 1.556, 23.31], [10.497, 1.786, 19.436], [3.874, 7.161, 19.808], [9.699, 8.535, 23.214], [0.447, 6.945, 23.518], [1.733, 8.777, 17.886], [2.867, 5.307, 21.702], [0.25, 1.768, 21.58], [5.854, 2.246, 24.317], [5.137, 5.416, 19.641], [6.428, 7.067, 19.983], [8.724, 3.465, 24.018], [7.003, 6.834, 22.119], [10.113, 5.531, 19.682], [8.113, 1.375, 22.588], [0.24, 7.063, 16.284], [4.396, 5.443, 23.211], [8.93, 3.626, 13.796], [1.334, 10.608, 19.875], [4.064, 10.432, 19.269], [9.18, 5.296, 17.742], [3.553, 3.52, 23.38], [3.978, 2.073, 17.669], [9.181, 10.74, 19.672], [4.381, 0.373, 11.426], [5.625, 7.272, 23.493], [2.807, 1.651, 21.788], [1.76, 6.97, 21.948], [7.432, 10.592, 14.649], [6.532, 10.427, 19.87], [6.085, 4.798, 23.997], [6.823, 2.065, 18.664], [4.658, 1.452, 15.732], [5.418, 8.893, 21.436], [2.584, 10.554, 17.89], [6.914, 3.313, 23.078], [1.237, 7.019, 19.881], [7.97, 3.633, 17.953], [2.252, 5.221, 13.722], [0.48, 9.507, 13.495], [5.656, 1.106, 13.715], [5.895, 7.789, 16.225], [6.56, 9.007, 17.703], [8.574, 1.7, 14.276], [5.544, 6.051, 15.464], [9.19, 8.773, 18.012], [1.147, 5.32, 18.094], [2.272, 3.232, 14.091], [0.112, 5.126, 16.368], [9.393, 3.686, 15.935], [1.589, 3.246, 19.791], [10.26, 1.597, 15.888], [1.157, 7.777, 13.919], [10.401, 8.834, 19.644], [1.202, 1.631, 17.639], [9.28, 8.293, 16.196], [6.739, 3.91, 16.534], [0.736, 10.462, 15.015], [9.159, 8.949, 14.332], [9.179, 7.048, 20.351], [6.536, 0.888, 16.246], [1.71, 4.035, 16.12]]}, "run_times": ["melt and quench of 2 cells with the learned potential PET-MAD, 64 runs (170 atoms): 2,376 to 5,275 s each on 4 vCPUs (AMD EPYC, Intel Xeon).", "r²SCAN relaxation, 128 runs (170 atoms): 103 to 959 s each on 16 vCPUs (AMD EPYC, Intel Xeon).", "HSE06 single point, 4 runs (170 atoms): 453 to 756 s each on 16 vCPUs (AMD EPYC, Intel Xeon)."]}